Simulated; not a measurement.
{"material": "amorphous SiO₂/largely crystalline HfO₂ with an oxide layer of 75% Ga and 25% Nd", "family": "dipole layers between amorphous silica and largely crystalline hafnia", "design": {"dopant": "Ga", "codopant": "Nd", "share": 25}, "added_cations_1e14_per_cm2": {"Ga": 5.44, "Nd": 1.81}, "method": "Learned potentials made this structure. NEP89 quenched the two films, and PET-MAD relaxed them, and then, with every mass set to 25 u, melted the middle of the stack at 5000 K, held it at 3200 K for 4.5 ps, cooled it to 1400 K in 9 ps and then to 100 K, and relaxed it. r²SCAN in our DFT code at 500 eV (PAW, Γ point, dipole correction) then relaxed it for up to 12 steps, towards 0.12 eV/Å. Atoms tagged 0 stayed where the potentials put them, and those tagged 2 moved as one body. The undoped stacks' and crystalline oxides' values were calculated beforehand in our DFT code, with the same PAW files. A threshold shift is the vacuum step of a blank, which is the same stack with a layer of HfO₂, less this stack's. The learned potential is poor for open 4f shells, so it melted La in place of Nd, and only the DFT relaxation tells the two apart. There Nd is trivalent, with its 4f electrons held in the core, so their levels are left out of the gap.", "check_against_measurements": "This method missed its check: for six elements, differences between mean shifts were 0.32 V off, where 0.25 was allowed and predicting no change gives 0.44. That supports a large change's direction, and not its size. The other quantities are unchecked. No measured shift was compared for Ga. No measured shift was compared for Nd.", "limits": "There is no silicon channel, gate metal or fixed charge, and the layer was put at the interface by hand. The potentials have no explicit long-range electrostatics. PET-MAD's energies favour large dipoles more than r²SCAN's do, so it probably exaggerates differences between layers. The slab's free faces can set its gap. The melt's height is fixed by an assumed volume for each oxide, which the added thickness mostly repeats.", "note": "This is one small glass. Its step scatters from glass to glass by 0.6 to 1.2 V, depending on the layer, so only the mean of many is a prediction. A state's shares are as our DFT code divides it among the atoms, and another division would give other shares.", "caution": "Some of these results are doubtful; see the notes after them.", "zero_of_the_shifts": "The blank only adds HfO₂ to HfO₂, which should shift nothing, yet its vacuum step lies 0.26 ± 0.05 V from that of the stack with no layer, for an unknown cause. So the zero of these shifts is unsure by about that much, and those from the blank were mostly more negative than the measured ones. This layer's mean shift is negative from the blank and positive from the stack with no layer, so the calculation doesn't show which way it moves a threshold.", "threshold_shift_of_all_cells_V": {"mean": -0.177, "standard_error": 0.075, "cells": 128, "mean_from_the_stack_with_no_layer": 0.088}, "r2SCAN": {"vacuum_step_hafnia_less_silica_eV": -0.898, "slab_gap_eV": 4.177, "highest_filled_state_shares": {"Si": 0.0, "O": 0.94, "Hf": 0.01, "Ga": 0.05, "Nd": 0.0}, "lowest_empty_state_shares": {"Si": 0.05, "O": 0.58, "Hf": 0.15, "Ga": 0.19, "Nd": 0.03}, "threshold_shift_V": -1.077, "largest_force_left_eV_per_angstrom": 0.107, "dopants": {"Ga": {"effective_coordination_number": 3.91, "oxygen_bond_angstrom": 1.861, "share_of_its_oxygens_on_Si": 0.39, "share_of_its_oxygens_on_Hf": 0.5}, "Nd": {"effective_coordination_number": 5.43, "oxygen_bond_angstrom": 2.419, "share_of_its_oxygens_on_Si": 0.55, "share_of_its_oxygens_on_Hf": 0.27}}, "Si_O_Si_bridges": 43, "oxygens_on_one_Si": 10, "O_O_bonds": 0}, "structure_from_the_learned_potentials": {"cell_angstrom": [10.5, 10.5, 29.0], "elements": "Si Si O O O Si O Si Si O O Si O O Si O O O O O O Si O O Si Si Si Si O O O Si O O O O Si O Si O O O O O Si O O O Si O O Si O Si O O Si O O O Si O Si O O O O O Si O Si O O O O Hf O Hf O Hf O O Hf O Hf Hf O O Hf O O O Hf O Hf O Hf O O O Hf O Hf O Hf Hf O Hf O O O O O O O O O O O O Hf O O O O Hf Hf O O Hf O O O Hf Hf Hf O Hf O O Hf O O O Ga O Ga O O O O O Nd O O Ga Ga O O Ga O O Ga Nd", "tags": "01101100010001111011011010111101100111011111110010010011101000001100010021211111222212222112121221111122111221211121212122121212122221222111221111111111111111111111", "positions_angstrom": [[5.265, 9.789, 6.303], [7.336, 5.939, 9.337], [10.146, 6.768, 12.179], [4.364, 3.748, 6.708], [8.426, 5.298, 10.422], [2.749, 4.502, 13.463], [2.082, 4.79, 7.359], [4.171, 7.804, 8.317], [0.012, 1.104, 7.03], [5.106, 9.775, 10.943], [4.382, 6.175, 8.036], [0.307, 8.926, 6.039], [2.952, 1.602, 7.513], [2.619, 10.014, 12.248], [10.333, 8.088, 11.123], [9.721, 2.724, 13.742], [5.209, 6.82, 14.699], [5.263, 8.869, 7.681], [10.099, 3.607, 11.363], [10.356, 9.436, 11.998], [6.665, 4.502, 8.829], [5.244, 8.129, 10.79], [1.767, 2.922, 9.261], [0.81, 10.486, 6.142], [1.071, 10.319, 12.666], [8.231, 9.89, 6.276], [1.368, 6.905, 12.41], [6.107, 7.198, 13.385], [2.656, 5.06, 14.963], [2.312, 5.634, 12.363], [0.596, 0.721, 8.528], [6.075, 6.751, 16.056], [1.65, 3.343, 13.172], [3.448, 6.298, 5.667], [4.139, 8.991, 5.377], [6.863, 5.915, 12.797], [3.762, 0.193, 11.281], [8.159, 2.764, 9.662], [2.056, 1.378, 8.846], [1.421, 7.703, 10.96], [9.364, 8.196, 9.868], [0.786, 10.295, 14.297], [6.44, 7.185, 10.007], [7.382, 5.855, 15.665], [9.287, 3.956, 9.983], [4.306, 1.535, 11.976], [1.498, 8.148, 5.248], [10.365, 4.466, 8.835], [0.31, 2.71, 12.558], [6.758, 9.815, 5.617], [2.825, 8.132, 7.458], [6.49, 3.1, 9.564], [8.307, 6.558, 8.128], [2.994, 7.885, 5.85], [3.945, 7.881, 9.875], [2.935, 0.549, 9.908], [5.208, 2.814, 12.414], [8.932, 0.849, 6.667], [1.495, 7.739, 13.758], [9.318, 9.075, 5.349], [3.603, 5.219, 6.928], [0.397, 2.699, 6.92], [4.455, 2.186, 7.315], [5.073, 0.924, 6.478], [5.918, 3.327, 11.038], [4.199, 3.92, 13.059], [5.297, 2.321, 8.714], [10.45, 8.149, 7.457], [1.056, 3.74, 8.028], [5.011, 7.608, 12.268], [9.045, 8.014, 8.286], [8.076, 9.159, 7.708], [2.115, 5.644, 23.693], [3.898, 4.242, 18.139], [9.11, 5.644, 23.689], [9.207, 8.588, 18.194], [7.442, 9.841, 18.101], [3.917, 5.633, 19.602], [9.375, 8.819, 15.965], [7.388, 0.626, 19.636], [9.103, 2.835, 23.749], [2.109, 0.394, 23.699], [0.361, 1.686, 23.327], [0.365, 0.432, 21.743], [8.895, 3.258, 18.497], [9.117, 9.523, 22.229], [9.115, 0.395, 23.7], [0.36, 3.158, 21.94], [3.862, 6.934, 23.325], [4.679, 0.621, 14.917], [5.403, 7.004, 19.89], [5.612, 8.084, 23.752], [7.15, 5.808, 19.698], [5.608, 0.394, 23.685], [1.972, 8.656, 18.327], [7.37, 0.427, 21.743], [2.113, 4.272, 22.222], [9.186, 4.764, 19.968], [2.055, 4.53, 20.054], [2.161, 1.76, 19.715], [5.636, 3.087, 18.195], [5.662, 9.752, 20.08], [9.108, 4.269, 22.223], [7.348, 5.68, 21.743], [0.511, 5.88, 19.373], [3.891, 0.504, 19.592], [7.809, 0.6, 15.248], [5.605, 4.274, 22.226], [2.115, 2.836, 23.75], [7.652, 7.586, 19.046], [2.112, 8.086, 23.751], [0.392, 10.057, 17.938], [2.095, 9.787, 20.069], [5.603, 4.426, 20.108], [7.367, 8.404, 21.94], [9.074, 1.845, 20.005], [5.608, 5.642, 23.704], [9.16, 9.807, 20.023], [3.85, 0.425, 21.738], [0.206, 2.285, 18.161], [5.613, 9.516, 22.222], [5.605, 2.834, 23.75], [2.488, 6.893, 19.059], [3.863, 8.401, 21.932], [3.891, 1.68, 17.895], [3.857, 1.685, 23.319], [2.181, 3.091, 18.142], [3.859, 3.148, 21.924], [5.286, 6.565, 17.452], [7.362, 6.934, 23.327], [0.365, 8.404, 21.93], [0.367, 5.682, 21.738], [7.355, 3.154, 21.93], [0.324, 0.754, 19.652], [0.365, 6.938, 23.321], [2.114, 9.522, 22.224], [3.866, 5.678, 21.741], [5.835, 8.451, 18.425], [10.233, 5.866, 15.076], [9.539, 6.443, 17.843], [7.358, 1.688, 23.321], [9.117, 8.084, 23.752], [0.271, 7.857, 19.316], [7.229, 4.515, 18.181], [7.672, 9.276, 15.209], [6.57, 8.309, 16.389], [1.386, 5.859, 15.98], [0.72, 1.267, 12.018], [1.508, 7.74, 16.477], [7.441, 1.98, 18.062], [9.186, 3.621, 16.503], [7.18, 8.389, 13.693], [8.698, 5.006, 13.303], [6.444, 2.558, 13.408], [3.906, 9.388, 18.19], [0.524, 8.552, 15.086], [8.996, 5.467, 16.418], [1.169, 4.912, 17.618], [5.578, 1.734, 19.751], [3.798, 1.736, 15.977], [2.073, 2.328, 16.205], [5.484, 2.792, 16.191], [6.272, 1.573, 14.944], [10.165, 1.57, 15.75]]}, "structure_after_r2SCAN": {"cell_angstrom": [10.5, 10.5, 29.0], "elements": "Si Si O O O Si O Si Si O O Si O O Si O O O O O O Si O O Si Si Si Si O O O Si O O O O Si O Si O O O O O Si O O O Si O O Si O Si O O Si O O O Si O Si O O O O O Si O Si O O O O Hf O Hf O Hf O O Hf O Hf Hf O O Hf O O O Hf O Hf O Hf O O O Hf O Hf O Hf Hf O Hf O O O O O O O O O O O O Hf O O O O Hf Hf O O Hf O O O Hf Hf Hf O Hf O O Hf O O O Ga O Ga O O O O O Nd O O Ga Ga O O Ga O O Ga Nd", "tags": "01101100010001111011011010111101100111011111110010010011101000001100010021211111222212222112121221111122111221211121212122121212122221222111221111111111111111111111", "positions_angstrom": [[5.265, 9.789, 6.303], [7.37, 5.913, 9.341], [10.301, 6.556, 12.104], [4.364, 3.748, 6.708], [8.465, 5.248, 10.402], [2.91, 4.323, 13.322], [2.082, 4.79, 7.359], [4.171, 7.804, 8.317], [0.012, 1.104, 7.03], [5.155, 9.727, 10.893], [4.382, 6.175, 8.036], [0.307, 8.926, 6.039], [2.952, 1.602, 7.513], [2.672, 9.912, 12.178], [10.422, 7.914, 11.082], [9.947, 2.686, 13.758], [5.396, 6.574, 14.625], [5.263, 8.869, 7.681], [10.086, 3.491, 11.34], [10.439, 9.229, 12.001], [6.665, 4.502, 8.829], [5.308, 8.083, 10.782], [1.769, 2.919, 9.26], [0.81, 10.486, 6.142], [1.126, 10.164, 12.627], [8.231, 9.89, 6.276], [1.538, 6.734, 12.3], [6.274, 6.977, 13.3], [2.734, 4.796, 14.834], [2.532, 5.503, 12.239], [0.596, 0.721, 8.528], [6.296, 6.416, 15.948], [1.852, 3.176, 12.863], [3.448, 6.298, 5.667], [4.139, 8.991, 5.377], [6.955, 5.686, 12.665], [3.81, 0.132, 11.236], [8.193, 2.729, 9.558], [2.056, 1.378, 8.846], [1.508, 7.554, 10.861], [9.416, 8.122, 9.868], [0.915, 10.09, 14.263], [6.497, 7.173, 9.987], [7.583, 5.496, 15.512], [9.299, 3.905, 9.957], [4.368, 1.442, 11.966], [1.498, 8.148, 5.248], [10.365, 4.466, 8.835], [0.412, 2.595, 12.48], [6.758, 9.815, 5.617], [2.825, 8.132, 7.458], [6.532, 3.072, 9.521], [8.307, 6.558, 8.128], [2.994, 7.885, 5.85], [3.987, 7.837, 9.884], [2.958, 0.542, 9.889], [5.36, 2.658, 12.387], [8.932, 0.849, 6.667], [1.658, 7.551, 13.655], [9.318, 9.075, 5.349], [3.603, 5.219, 6.928], [0.397, 2.699, 6.92], [4.455, 2.186, 7.315], [5.073, 0.924, 6.478], [6.028, 3.211, 11.017], [4.402, 3.786, 13.053], [5.297, 2.321, 8.714], [10.45, 8.149, 7.457], [1.056, 3.74, 8.028], [5.161, 7.551, 12.265], [9.045, 8.014, 8.286], [8.076, 9.159, 7.708], [2.405, 5.274, 23.598], [4.167, 3.86, 18.046], [9.401, 5.274, 23.594], [9.482, 8.217, 18.106], [7.727, 9.485, 18.0], [4.194, 5.258, 19.498], [9.599, 8.489, 15.906], [7.668, 0.254, 19.545], [9.394, 2.465, 23.654], [2.4, 0.024, 23.604], [0.652, 1.316, 23.232], [0.656, 0.062, 21.648], [9.181, 2.888, 18.446], [9.407, 9.153, 22.134], [9.406, 0.026, 23.606], [0.651, 2.789, 21.846], [4.153, 6.564, 23.23], [4.98, 0.228, 14.844], [5.68, 6.632, 19.792], [5.902, 7.714, 23.657], [7.433, 5.452, 19.605], [5.898, 0.024, 23.59], [2.254, 8.287, 18.236], [7.661, 0.057, 21.648], [2.404, 3.902, 22.127], [9.47, 4.397, 19.888], [2.338, 4.158, 19.954], [2.435, 1.392, 19.604], [5.92, 2.72, 18.101], [5.954, 9.386, 19.989], [9.398, 3.9, 22.128], [7.639, 5.31, 21.648], [0.795, 5.52, 19.291], [4.17, 0.134, 19.494], [8.105, 0.31, 15.127], [5.896, 3.904, 22.131], [2.405, 2.466, 23.655], [7.924, 7.246, 18.997], [2.403, 7.716, 23.656], [0.678, 9.674, 17.85], [2.379, 9.415, 19.974], [5.892, 4.059, 20.001], [7.657, 8.035, 21.845], [9.367, 1.476, 19.936], [5.898, 5.272, 23.609], [9.446, 9.435, 19.927], [4.141, 0.055, 21.643], [0.464, 1.892, 18.039], [5.904, 9.146, 22.127], [5.895, 2.464, 23.655], [2.766, 6.51, 18.935], [4.154, 8.031, 21.837], [4.158, 1.303, 17.791], [4.148, 1.315, 23.224], [2.448, 2.72, 18.03], [4.15, 2.778, 21.83], [5.549, 6.196, 17.36], [7.652, 6.564, 23.232], [0.656, 8.035, 21.835], [0.657, 5.312, 21.643], [7.645, 2.784, 21.836], [0.605, 0.373, 19.553], [0.656, 6.568, 23.226], [2.404, 9.152, 22.129], [4.157, 5.308, 21.646], [6.11, 8.083, 18.341], [10.364, 5.593, 15.013], [9.777, 6.087, 17.765], [7.648, 1.318, 23.226], [9.408, 7.714, 23.658], [0.562, 7.486, 19.232], [7.518, 4.167, 18.076], [7.919, 8.982, 15.161], [6.848, 7.946, 16.318], [1.509, 5.548, 15.914], [0.678, 1.094, 11.995], [1.704, 7.418, 16.388], [7.724, 1.624, 17.994], [9.455, 3.297, 16.465], [7.426, 8.09, 13.642], [8.879, 4.925, 13.25], [6.61, 2.282, 13.32], [4.19, 9.022, 18.104], [0.736, 8.306, 15.03], [9.153, 5.108, 16.37], [1.407, 4.549, 17.528], [5.845, 1.365, 19.652], [4.073, 1.357, 15.881], [2.337, 1.963, 16.09], [5.752, 2.425, 16.097], [6.536, 1.243, 14.822], [10.403, 1.366, 15.652]]}, "notes_on_the_results": {"known_limit": "Where our DFT code holds a lanthanide's 4f shell in the core, it uses pslibrary's PAW files with an added f projector. That projector was set by agreement with VASP, so a repeat in VASP isn't wholly independent. "}, "run_times": ["melt and quench of 2 cells with the learned potential PET-MAD, 64 runs (164 atoms): 2,640 to 5,559 s each on 4 vCPUs (AMD EPYC, Intel Xeon).", "r²SCAN relaxation in our DFT code, 128 runs (164 atoms): 117 to 1,167 s each on 16 vCPUs (AMD EPYC, Intel Xeon).", "HSE06 single point in our DFT code, 4 runs (164 atoms): 481 to 775 s each on 16 vCPUs (AMD EPYC, Intel Xeon)."]}